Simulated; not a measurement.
{"formula": "MgCrO4", "space_group": "Cmcm", "property": "Bader charges", "method": {"name": "r²SCAN, with Bader's analysis of the density", "program": "our DFT code", "known_error": "In our tests on over 100 crystals, our DFT code's and VASP's mean charges of an element differed by 0.01 e in the median, and by about 0.3 e at most, in perchlorates, where our DFT code's match a calculation with all the electrons."}, "notes": ["Sites are numbered by element in the order of the structure's list, and are given only where an element's atoms differ by 0.05 e or more.", "A Bader charge is not an oxidation state: in a salt it's usually smaller, and in an alloy it also counts how the atoms share the space.", "Our own script averages the atoms' charges, and gives any maximum of the density on a bond between two like atoms of a non-metal or metalloid to those atoms.", "The remaining notes are on the crystal's structure and ground state.", "In a chromate or an alkali metal's vanadate, the gap in r²SCAN can be too wide, as four were by 15 to 23% in our tests."], "values": {"mean_charges_e": {"Mg": 1.78, "Cr": 2.22, "O": -1.0}, "charges_of_unlike_sites_e": {"O1": -0.89, "O2": -1.11}, "mean_basin_volumes_Å3": {"Mg": 4.8, "Cr": 7.1, "O": 15.1}}, "structure": {"cell": {"a": 5.484, "b": 8.315, "c": 6.344}, "sites": [["Mg", "4a", 0, 0, 0], ["Cr", "4c", 0, 0.3587, 0.25], ["O", "8f", 0, 0.2467, 0.0438], ["O", "8g", 0.2478, 0.973, 0.25]], "relaxed_in": "r²SCAN", "starting_structure": "a calculated one from the Materials Project"}, "ground_state": {"method": "r²SCAN", "program": "our DFT code", "energy_above_hull_meV_per_atom": 0, "magnetic_order": "none"}, "run_times": {"this_property": ["Our DFT code, r²SCAN single point with Bader charges (12 atoms, 288 k-points): 22 s on 4 vCPUs (AMD EPYC)."]}}